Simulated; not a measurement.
{"formula": "Ni2AuGa", "space_group": "P4/mmm", "property": "Mössbauer parameters", "of": {"nucleus": "197Au"}, "method": {"name": "r²SCAN", "program": "dft", "known_error": "Those of linear gold(I) were 11 to 38% too small, and those of square-planar gold(III) up to 1.9 mm/s off, most of all where the measured one is near zero."}, "notes": ["Spin–orbit coupling is left out, which can move the gradients at and beside Au. In our tests it moved some heavy elements' by next to nothing, and Bi's in Bi₂Se₃ by over half.", "The line was fitted to shifts from −1.47 to +2.45 mm/s, so one outside that range may be further off."], "values": {"sites": {"Au": {"isomer_shift_mm_per_s": null, "quadrupole_splitting_mm_per_s": -1.76, "Vzz_1e21_V_per_m2": -16.6, "asymmetry": 0, "Vzz_axis": "along c"}}}, "structure": {"cell": {"a": 3.805, "c": 3.57}, "sites": [["Ni", "2e", 0, 0.5, 0.5], ["Au", "1a", 0, 0, 0], ["Ga", "1c", 0.5, 0.5, 0]], "relaxed_in": "r²SCAN", "starting_structure": "a calculated one from the Alexandria database"}, "ground_state": {"method": "r²SCAN", "program": "dft", "energy_above_hull_meV_per_atom": 61, "magnetic_order": "none"}, "notes_on_the_results": {"notes": ["The parameters are for atoms at rest. Velocities are for the γ ray of 77.3 keV. The splitting has the sign of eQVzz, for the ground level's tabulated quadrupole moment Q of +547 mb (Stone, IAEA, INDC(NDS)-0833, 2021).", "At Au the isomer shift comes out as +2.92 mm/s.", "By Löwdin's projections in the DFT code, Au's d orbitals hold 9.58 electrons, and dxy + dx²−y² − (dxz + dyz)/2 − dz² is −0.04, with z along the axis of Vzz. These counts move charge from anions to cations, so they compare only between sites with like neighbours, and to about 0.03 electron. A positive imbalance makes Vzz more positive, but uneven p orbitals, which aren't counted, often outweigh it.", "The isomer shift is against a source in Pt, from the density at the nucleus by a straight line that is fitted to the measured shifts of 12 sites. It misses those by nearly a fifth of their range, so the shift isn't given as a value."]}, "run_times": {"this_property": ["r²SCAN single point with electric field gradients (4 atoms, 18,900 k-points): 85 s on 4 vCPUs (Intel Xeon).", "r²SCAN single point with electric field gradients on a coarser k-mesh as a check (4 atoms, 7,200 k-points): 17 s on 4 vCPUs (Intel Xeon).", "r²SCAN single point (4 atoms, 4,056 k-points): 26 s on 4 vCPUs (AMD EPYC).", "Together these used 8.5 vCPU-minutes."]}}